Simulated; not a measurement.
{"formula": "Mg14AlSb", "space_group": "Amm2", "property": "plasma frequency and Fermi velocity", "method": {"name": "r²SCAN", "program": "The DFT code and BoltzTraP2 26.3.1", "known_error": "In our tests on 28 metals, its plasma frequencies missed the measured ones by 13% in the median and were mostly too high, most of all in the magnets Fe and FeSn, at 1.7 and 2.6 times the measured."}, "notes": ["BoltzTraP2 interpolated the bands from 5211 irreducible k-points. The sums over the Fermi surface are at 300 K, without spin–orbit coupling. The plasma frequency is Drude's, unscreened. All electrons are taken to have one mean free path λ, which isn't calculated. Correlations that make electrons heavier are left out."], "caution": "The crystal's structure or ground state is in some doubt; see the notes after the results.", "values": {"plasma_frequency_eV": 4.87, "rms_fermi_velocity_1e5_m_per_s": 7.68, "resistivity_times_mean_free_path_1e-16_ohm_m2": 16.7, "lowest_plasma_frequency_eV": 4.64, "highest_plasma_frequency_eV": 5.17, "resistivity_times_mean_free_path_along_best_axis_1e-16_ohm_m2": 15.1, "resistivity_times_mean_free_path_along_worst_axis_1e-16_ohm_m2": 17.7}, "structure": {"cell": {"a": 10.279, "b": 6.345, "c": 10.91}, "sites": [["Mg", "2a", 0, 0, 0], ["Mg", "2a", 0, 0, 0.4997], ["Mg", "4c", 0.2478, 0, 0.6689], ["Mg", "4c", 0.2528, 0, 0.1671], ["Mg", "4d", 0, 0.2497, 0.2513], ["Mg", "4e", 0.5, 0.2502, 0.7504], ["Mg", "8f", 0.2543, 0.2463, 0.9181], ["Al", "2b", 0.5, 0, 0.0042], ["Sb", "2b", 0.5, 0, 0.5037]], "relaxed_in": "r²SCAN", "starting_structure": "a calculated one from the Alexandria database"}, "ground_state": {"method": "r²SCAN", "program": "dft", "energy_above_hull_meV_per_atom": 72, "magnetic_order": "none"}, "notes_on_the_results": {"notes": ["The plasma frequency is 5.17 eV along a, 4.79 along c and 4.64 along b, with a root mean square of 4.87. On their own k-mesh, these sums have 0.34 states per eV and atom at the Fermi level.", "The resistivity times λ is 15.1 × 10⁻¹⁶ Ω m² along a, 17.7 along c and 17.7 along b, with a harmonic mean of 16.7.", "The remaining notes are on the crystal's structure and ground state.", "Another structure of this formula, one from the Materials Project in space group P-6m2, lies 14 meV per atom below the crystal."]}, "run_times": {"this_property": ["r²SCAN single point with band energies, 13 runs (16 atoms, 144 k-points): from 16 s (bands at 52 k-points) to 2.5 min (bands at 1,737 k-points) on 16 vCPUs (AMD EPYC), summing to 16 min.", "BoltzTraP2, band interpolation and Boltzmann transport, 5 runs (16 atoms): from 4 s (9 bands, 115 irreducible k-points) to 22 s (9 bands, 1,799 irreducible k-points) on 4 vCPUs (AMD EPYC), summing to 47 s.", "BoltzTraP2, band interpolation and Boltzmann transport (16 atoms, 9 bands, 5,211 irreducible k-points): 91 s on 32 vCPUs (AMD EPYC).", "Together these used 5.0 vCPU-hours."]}}